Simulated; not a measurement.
{"formula": "Eu2YbN2", "space_group": "P-3m1", "property": "magnetic ground state among collinear orders", "method": {"name": "r²SCAN+rVV10", "program": "dft", "known_error": "On compounds of Ce, Yb and the actinides in our tests, it told rightly whether a magnet has a net moment or is an antiferromagnet in 29 of 41, and gave moments to 30 of 43 that have no magnetic order. Its competing phases and elements may have used any of our builds. Put on one zero, their energies agreed within 0.13 meV per atom in nine of ten, but about one magnetic run in fifty ended in another state."}, "notes": ["The moments are spins alone, and a site's is that within a sphere whose radius is about 0.4 of its atom's shortest bond.", "The values with spin–orbit coupling rest on a further run, with no atom moved and the spins started along c. All the others leave it out.", "The polarisation is averaged over about 0.1 eV.", "r²SCAN can make the volume of a compound of divalent Eu 5% too small. r²SCAN binds trivalent Yb too weakly, by about 0.6 eV for each Yb atom beyond its usual error, and divalent YbCl₂ by 0.4, in our tests against measurement. It also puts Yb's filled 4f levels too high, which narrows the gap of a compound of divalent Yb or closes it.", "r²SCAN+rVV10 can give a metal moments that are too large, or that the real one lacks, and can choose the wrong order."], "caution": "Some of these results are doubtful; see the notes after them.", "values": {"magnetic_order": "ferrimagnetic", "kind_of_order_is_decided_in_this_method": true, "net_moment_μB_per_formula_unit": 13.81, "magnetisation_T": 1.65, "site_moments_μB": {"Eu": 6.55, "Yb": -0.59, "N": -0.12}, "spin_polarisation_at_fermi_level_percent": 89, "with_spin_orbit": {"sizes_of_spin_moments_μB": {"Eu": 6.5, "Yb": 0.5}, "net_spin_moment_μB_per_formula_unit": 13.85}, "without_it_on_the_same_k_points": {"sizes_of_spin_moments_μB": {"Eu": 6.55, "Yb": 0.59}, "net_spin_moment_μB_per_formula_unit": 13.82}, "list_of_orders": [{"order": "the ground state's order (spins opposed in all of the Eu–Yb pairs at 3.41 Å, none of the Eu–Eu pairs at 4.17 Å, all of the Eu–Yb pairs at 4.88 Å and all at 4.89 Å)", "energy_meV_per_magnetic_atom": 0}, {"order": "spins opposed in half of the Eu–Yb pairs at 3.41 Å, none of the Eu–Eu pairs at 4.17 Å, half of the Eu–Yb pairs at 4.88 Å and half at 4.89 Å", "energy_meV_per_magnetic_atom": 11.3}, {"order": "spins opposed in all of the Eu–Yb pairs at 3.41 Å, all of the Eu–Eu pairs at 4.17 Å, all of the Eu–Yb pairs at 4.88 Å and all at 4.89 Å", "energy_meV_per_magnetic_atom": 21}]}, "structure": {"cell": {"a": 3.504, "c": 9.151}, "sites": [["Eu", "2d", "1/3", "2/3", 0.2998], ["Yb", "1a", 0, 0, 0], ["N", "2d", "1/3", "2/3", 0.8452]], "relaxed_in": "r²SCAN+rVV10", "starting_structure": "a guess, made by putting other elements into another crystal's structure, and relaxing or resizing it with learned potentials"}, "ground_state": {"method": "r²SCAN+rVV10", "program": "dft", "energy_above_hull_meV_per_atom": 0}, "notes_on_the_results": {"notes": ["By their coarse meshes of k-points, the list's energies can be several meV off.", "Spins are opposed in all of the Eu–Yb pairs at 3.41 Å and in none of the Eu–Eu pairs at 3.50 Å. The pairs that N bridges at over 140° are Eu–N–Yb at 4.89 Å (178°), all opposed.", "This is the lowest state found from 22 collinear starts. The list's distances and energies, per Eu or Yb atom, are from rougher runs with fewer k-points, on the structure relaxed from parallel spins. With the two compared states relaxed and with the full k-points, this state lies 16.3 meV per Eu or Yb atom below parallel spins. The list leaves out further states, from +30 up.", "In its magnetic order, a distortion strains the crystal by up to 0.5% and shifts atoms by up to 0.01 Å, which is averaged out in the structure that is given.", "r²SCAN puts europium's filled 4f states too high, which often closes a gap, and then makes its magnetic order and spin polarisation unreliable. In that functional the crystal's electrons nearly fill whole bands, so the real one may well be a semiconductor.", "Spin–orbit coupling takes the ground state's density of states at the Fermi level from 1.27 to 1.53 per eV per atom. So large a change may come from a sharp peak, and is then unreliable. The coupling's change in the states at the Fermi level is only rough, above all near a band's edge, since its tetrahedra aren't corrected for the bands' curvature. The states vary steeply with energy near the Fermi level, so their average can be far from the density at that level itself.", "The search for the ground state has two passes, and its times and messages cover both. That descent is used where it ends clearly lower. The competing phases had no such descent, so a magnetic one may have a lower state too, which would raise the crystal against it. Other runs, those with parallel spins too, may have ended in higher fillings of the orbitals with no warning, so the differences between the magnetic orders can be off either way.", "The filling of the orbitals can lower the symmetry, and so split sites and k-points that would be equivalent. The space group, polarity and names of k-points here are those of the structure with any slight distortion averaged out. To within 0.01 Å, the relaxed atoms themselves have the space group C2/m."]}}